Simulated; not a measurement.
{"formula": "LaAuZn", "space_group": "Pnma", "property": "relaxed structure and formation energy", "method": {"name": "r²SCAN", "program": "our DFT code", "known_error": "On alloys and other crystals with few anions or none in our tests, it missed measured formation enthalpies by 0.05 eV per atom and volumes by 1.5% on average. Its competing phases and elements may have used any of our builds. Put on one zero, their energies agreed within 0.13 meV per atom in nine of ten, but about one magnetic run in fifty ended in another state."}, "notes": ["The values with spin–orbit coupling rest on a further run, with no atom moved. All the others leave it out. In our tests on six compounds, our DFT code and VASP differed by 0.01 eV per atom on average in the coupling's effect on the formation energy.", "The hull is built from a list of measured and predicted phases of these elements, in the same method. Most of those were relaxed by a learned potential and then loosely by DFT, which in a few left the potential's cell as it was.", "In our tests the cohesive energies of 22 transition metals missed by 0.4 eV per atom on average, and a compound carries its elements' errors in proportion.", "The states at the Fermi level are averaged over about 0.1 eV.", "The formation energy is relative to double hcp La, fcc Au and hcp Zn."], "caution": "Some of these results are doubtful; see the notes after them.", "values": {"formation_energy_eV_per_atom": -0.725, "energy_above_hull_meV_per_atom": 0, "cohesive_energy_eV_per_atom": 3.67, "band_gap_eV": 0.0, "states_at_fermi_level_per_eV_per_atom": 0.5, "unenhanced_sommerfeld_coefficient_mJ_per_K2_per_mol_of_atoms": 1.18, "density_g_per_cm3": 9.75, "volume_Å3_per_atom": 22.79, "magnetic_order": "none", "formation_energy_with_spin_orbit_eV_per_atom": -0.751, "band_gap_with_spin_orbit_eV": 0.0, "states_at_fermi_level_with_spin_orbit_per_eV_per_atom": 0.49, "dimensions_of_bonding": 3, "is_polar": false, "nearest_neighbours_Å": {"Au–Zn": 2.69, "La–Au": 3.16}, "neighbours": {"La": "6 Au at 3.16 to 3.39 Å, 6 Zn at 3.20 to 3.38 Å and 2 La at 3.74 Å", "Au": "4 Zn (2 at 2.69, 1 at 2.72 and 1 at 3.04 Å) and 6 La at 3.16 to 3.39 Å", "Zn": "4 Au (2 at 2.69, 1 at 2.72 and 1 at 3.04 Å) and 6 La at 3.20 to 3.38 Å"}, "shortest_distances_of_other_pairs_Å": {"Zn–Zn": 3.91}, "lowest_mixture_of_other_formulas": [{"formula": "La3Au4Zn2", "space_group": "C2/m", "share_of_atoms": 0.5, "formation_energy_eV_per_atom": -0.798, "structure_is_from": "OQMD"}, {"formula": "LaZn4", "space_group": "Cmcm", "share_of_atoms": 0.278, "formation_energy_eV_per_atom": -0.372, "structure_is_from": "the Materials Project"}, {"formula": "LaAu", "space_group": "Cmcm", "share_of_atoms": 0.222, "formation_energy_eV_per_atom": -0.9, "structure_is_from": "the Materials Project"}], "energy_above_that_mixture_meV_per_atom": -22}, "structure": {"cell": {"a": 7.397, "b": 4.644, "c": 7.961}, "sites": [["La", "4c", 0.0084, 0.25, 0.2159], ["Au", "4c", 0.2831, 0.25, 0.9126], ["Zn", "4c", 0.1938, 0.25, 0.581]], "relaxed_in": "r²SCAN", "before_relaxation": {"source": "a calculated one from the Open Quantum Materials Database", "space_group": "Pnma", "cell": {"a": 7.335, "b": 4.687, "c": 8.069}, "sites": [["La", "4c", 0.0075, 0.25, 0.2193], ["Au", "4c", 0.2776, 0.25, 0.9125], ["Zn", "4c", 0.1996, 0.25, 0.5811]]}}, "notes_on_the_results": {"notes": ["DFT reaches this structure both by itself and after a learned potential has taken the relaxation's first steps. No distortion of lower symmetry was looked for, except any that an order of spins or orbitals brings, so the crystal may be unstable against one.", "Learned potentials relaxed some other structures of this formula and put them higher, and DFT didn't calculate them, so one may still be lower. The nearest is in space group P-62m, and is estimated to lie about 30 meV per atom higher.", "The relaxed crystal is itself among the listed phases, one built by analogy with a form of CeAuZn.", "No lower state came from starting with parallel or opposed spins."]}, "run_times": {"relaxation_and_ground_state": ["The learned potential PET-MAD, first guess at the structure, which DFT may not use (12 atoms): 10 s on 4 vCPUs (AMD EPYC).", "Our DFT code, r²SCAN single point, 8 runs (12 atoms): from 21 s (128 k-points, light settings) to 53 s (128 k-points, spin-polarised, light settings) on 4 vCPUs (AMD EPYC), summing to 4.9 min.", "Our DFT code, r²SCAN single point, 4 runs: from 12 s (12 atoms, 128 k-points, spin-polarised, light settings) to 31 s (24 atoms, 64 k-points, spin-polarised, light settings) on 16 vCPUs (AMD EPYC), summing to 86 s.", "Our DFT code, r²SCAN relaxation (12 atoms, 144 k-points, 8 steps): 22 s on 16 vCPUs (AMD EPYC).", "Our DFT code, r²SCAN relaxation (12 atoms, 54 k-points, 3 steps): 20 s on 4 vCPUs (AMD EPYC).", "Our DFT code, r²SCAN single point with band energies (12 atoms, 168 k-points, bands at 141 k-points): 18 s on 16 vCPUs (AMD EPYC).", "Our DFT code, r²SCAN single point with density of states (12 atoms, 72 k-points, 576-point k-mesh for the density of states): 11 s on 16 vCPUs (AMD EPYC).", "Our DFT code, r²SCAN+SOC single point with density of states (12 atoms, 72 k-points, 576-point k-mesh for the density of states): 40 s on 16 vCPUs (AMD EPYC).", "Together these used 69 vCPU-minutes."]}}